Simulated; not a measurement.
{"formula": "Mg3VBr8", "space_group": "R-3m", "property": "magnetocrystalline anisotropy and orbital moments", "method": {"name": "r²SCAN with spin–orbit coupling, in the projected form, by second variation", "program": "dft", "known_error": "On insulators with first-row d³ or high-spin d⁵ ions in our tests, it missed the measured anisotropy by up to 0.35 meV per magnetic atom. On eight of those in the DFT code, second variation missed by up to 0.13 meV, which was half of that crystal's measured value, and gave the wrong sign for one with a tiny anisotropy. r²SCAN has no unique form for spins that can tilt. On 60 random magnets with small cells, in the DFT code but with older PAW data and coarser k-meshes, the spin–orbit part in its multicollinear form, which we trust less, differed from the projected form's by a median of 21%, and had the other sign for 6. In the projected form, second variation came within 10% of self-consistent runs for 56 of the 58 of those that had both."}, "notes": ["These values belong to the calculated collinear order, which may well not be the real one, and another order would have others.", "Spin–orbit coupling is added to the collinear state by second variation. In r²SCAN the spin moments within atomic spheres are V ±2.57 μB. This calculation leaves out the U, so its moments and gap differ from the ground state's. Without spin–orbit coupling, and on a rough k-mesh, the gap is about 2.7 eV.", "The anisotropy is for 0 K, and includes the dipolar energy. We haven't tested the orbital moments against measurements.", "The remaining notes are on the crystal's structure and ground state.", "In our tests on five chlorides and bromides, the gap in r²SCAN with a U was up to 1.5 eV too narrow.", "r²SCAN+U+rVV10 can choose the wrong magnetic order, or give one to a crystal that really has none."], "values": {"anisotropy_constant_MJ_per_m3": 0.0098, "anisotropy_energy_meV_per_magnetic_atom": 0.019, "easy_axis": "[−0.17 −0.35 1]", "hard_axis": "[0.50 1 0.04]", "direction_is_clear_of_the_known_error": false, "orbital_moments_μB": {"spins along [−0.17 −0.35 1]": {"V": -0.006}, "spins along a": {"V": -0.006}}}, "structure": {"cell": {"a": 7.638, "c": 18.792}, "sites": [["Mg", "9d", 0.5, 0, 0.5], ["V", "3b", 0, 0, 0.5], ["Br", "6c", 0, 0, 0.2465], ["Br", "18h", 0.1658, 0.8342, 0.5796]], "relaxed_in": "r²SCAN+U+rVV10 (U = 1 eV on V)", "starting_structure": "a calculated one from the Alexandria database"}, "ground_state": {"method": "r²SCAN+U+rVV10", "program": "dft", "energy_above_hull_meV_per_atom": 0, "magnetic_order": "antiferromagnetic"}, "notes_on_the_results": {"notes": ["In the calculated order, spins are opposed in 2/3 of the V–V pairs at 7.64 Å and in 2/3 at 7.66 Å. The real crystal's pattern can be another.", "The easiest direction comes out as [−0.17 −0.35 1]. Spins along a cost 0.0194 meV per magnetic atom more, and along [0.50 1 0.04], the hardest, 0.0243. The barrier between the first two is K = 0.0098 MJ/m³. K is less than semilocal functionals usually miss by in an insulator, so which direction is easier isn't settled. The order has less symmetry than the crystal, and this is for the domain whose spins are reversed by the shortest step along [110] and kept by that along a.", "In meV per magnetic atom, the energy along a less that along [−0.17 −0.35 1] is made of +0.0205 from spin–orbit coupling in second variation and −0.0012 from the dipolar fields between the atoms (without a sample's shape). Half the change in each element's spin–orbit energy is Mg +0.0000, V +0.0118, Br +0.0087. That splits what two elements cause together equally between them, and would add up to the first part if second order were exact.", "Orbital moments are means over a site's atoms, projected on orthogonalised (Löwdin) atomic orbitals, in second variation, and positive where parallel to the atom's spin.", "The dipolar part is summed over the spin density of the run without spin–orbit coupling. It leaves out each atom's field on itself, taking an atom to be all the points that lie nearest to it. With touching spheres as the atoms, it would be −0.0007 meV per magnetic atom, in place of −0.0012.", "In its projected form, r²SCAN sees the spin density only along the direction that is being tested, so a tilt of the spins away from that direction has no exchange field.", "The finest k-mesh has 144 points, with a smearing of 0.05 eV. The directions are compared by their free energies at that smearing. The PAW data and the cutoff, of 429 eV, are the defaults of the DFT code.", "The remaining notes are on the crystal's structure and ground state.", "The spins lie 7.6 Å or more apart and hardly couple, so they would be paramagnetic at all but the lowest temperatures."]}, "run_times": {"this_property": ["r²SCAN single point (24 atoms, 18 k-points, spin-polarised): 9 s on 8 vCPUs (Intel Xeon).", "NumPy and SciPy, dipolar sum over the spin density: 10 s on 8 vCPUs (Intel Xeon).", "r²SCAN single point with force-theorem magnetic anisotropy, continued from the converged state, 2 runs (24 atoms, 18 k-points, spin-polarised): 35 s and 1.8 min (144-point k-mesh for the non-self-consistent bands) on 8 vCPUs (Intel Xeon).", "Together these used 21 vCPU-minutes."]}}